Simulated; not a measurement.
{"formula": "Ac2MgMnO6", "space_group": "Fm-3m", "property": "electric field gradients and quadrupole couplings", "method": {"name": "r²SCAN+U (U = 1.7 eV on Mn)", "program": "dft", "known_error": "In our tests on 74 crystals, none a known magnet or with a U, 83 quadrupole couplings lay typically 10% from the measured ones, but small ones can be far off, and in four salts with nearly degenerate d orbitals Fe's Mössbauer splittings were mostly 1.6 to 3 times too large."}, "notes": ["The gradients are for atoms at rest. Vzz is the tensor's principal value of largest size. A coupling is the size of eQVzz/h, for the isotope's tabulated quadrupole moment Q (Stone, IAEA, INDC(NDS)-0833, 2021).", "We haven't compared a gradient at Ac with measurement, so the known error doesn't cover it.", "The gradients are those of the magnetic state, whose order, uneven filling of the orbitals or slight distortion can give a site a gradient or an asymmetry that the structure's symmetry forbids. Where it makes a site's atoms differ, the largest is given. An NQR line leaves out the hyperfine field of that order, which would split it.", "The values leave out spin–orbit coupling.", "The remaining notes are on the crystal's structure and ground state.", "In our tests on oxides, the gap in r²SCAN with a U missed measured ones by 0.5 eV on average, and was about as often too wide as too narrow.", "With spin–orbit coupling a gap in r²SCAN+U is usually too narrow, so it needn't be nearer the real one than the gap without.", "r²SCAN+U can choose the wrong magnetic order, or give one to a crystal that really has none."], "structure": {"cell": {"a": 7.863}, "sites": [["Mg", "4a", 0, 0, 0], ["Mn", "4b", 0.5, 0.5, 0.5], ["Ac", "8c", 0.25, 0.25, 0.25], ["O", "24e", 0.2586, 0, 0]], "relaxed_in": "r²SCAN+U (U = 1.7 eV on Mn)", "starting_structure": "a calculated one from the Alexandria database"}, "values": {"sites": {"Mg": {"Vzz_1e21_V_per_m2": 0.0}, "Mn": {"Vzz_1e21_V_per_m2": -0.014, "asymmetry": 0.0, "isotope": "55Mn", "quadrupole_coupling_size_MHz": 0.115, "highest_NQR_line_MHz": 0.035}, "Ac": {"Vzz_1e21_V_per_m2": 0.062, "asymmetry": 0.0}, "O": {"Vzz_1e21_V_per_m2": 5.17, "asymmetry": 0.0, "Vzz_axis": "along ⟨100⟩ (along its bonds to Mg and Mn)", "isotope": "17O", "quadrupole_coupling_size_MHz": 3.2, "highest_NQR_line_MHz": 0.96}}}, "ground_state": {"method": "r²SCAN+U", "program": "dft", "energy_above_hull_meV_per_atom": 0, "magnetic_order": "antiferromagnetic"}, "notes_on_the_results": {"notes": ["Among the atoms of O, Vzz lies along 3 different directions.", "By Löwdin's projections, O's p orbital along the axis of Vzz holds 1.61 electrons, and the two across it 1.70 each on average. These counts move charge from anions to cations, so they compare only between sites with like neighbours, and to about 0.03 electron. In our tests an imbalance of under 0.2 electron followed the gradient poorly."]}, "run_times": {"this_property": ["r²SCAN+U single point with electric field gradients (20 atoms, 216 k-points, spin-polarised): 14 s on 16 vCPUs (Intel Xeon).", "r²SCAN+U single point (20 atoms, 216 k-points, spin-polarised): 18 s on 16 vCPUs (AMD EPYC).", "Together these used 8.5 vCPU-minutes."]}}